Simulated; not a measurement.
{"formula": "C9H5CrNO4", "space_group": "P2_1/c", "property": "point defect", "of": {"defect": "S on O's site", "site": ["O", "4e", 0.4533, 0.6182, 0.0543]}, "method": {"name": "HSE06 supercell at one k-point, with the atoms held where r²SCAN+rVV10 left them after a search in PBEsol, and corrected for its size", "program": "VASP 6.6.1, with our DFT code for the band gap and the permittivities, and pydefect 0.10.1 for the correction"}, "notes": ["Charges from +2 to −2 were calculated, in a supercell of 160 atoms whose images lie 11.8 Å apart. There, at one mean-value k-point, away from Γ, VASP relaxed 16 defect structures with PBEsol, and then, with r²SCAN+rVV10, the best at each charge that the defect held. A relaxation stops, often at its first step in the second functional, once it is predicted to gain under 4 meV more in the first or 8 meV in the second, and that gain is counted. One that runs out of steps may have up to 50 meV left. The size correction (after Kumagai and Oba) uses a static permittivity of 3.4 to 5.1 by axis. Of three sites it is on the one that is lowest at a charge of 0, by 1.21 and 1.47 eV in PBEsol. Its other charges were started only there, and on another site its levels may differ. Of the four sites that O has, only three were calculated.", "An electron that might trap itself beside it wasn't sought. Only the nearest neighbours are listed, so longer bonds may be left out.", "In such a compound of Cr, HSE06's gap may be too wide as well as too narrow, and the levels' depths err with it."], "caution": "Some of these results are doubtful; see the notes after them.", "structure": {"cell": {"a": 8.034, "b": 8.649, "c": 12.199, "beta": 91.98}, "sites": [["N", "4e", 0.229, 0.0442, 0.4038], ["H", "4e", 0.0557, 0.6007, 0.828], ["H", "4e", 0.1303, 0.6673, 0.5582], ["H", "4e", 0.1807, 0.5813, 0.1518], ["H", "4e", 0.1619, 0.1018, 1.0066], ["H", "4e", 0.4654, 0.1627, 0.9863], ["Cr", "4e", 0.4415, 0.5935, 0.8856], ["C", "4e", 0.0283, 0.7469, 0.5693], ["C", "4e", 0.0574, 0.6123, 0.1215], ["C", "4e", 0.074, 0.0108, 0.367], ["C", "4e", 0.1318, 0.2107, 0.9672], ["C", "4e", 0.2584, 0.1826, 0.4509], ["C", "4e", 0.3331, 0.7257, 0.3613], ["C", "4e", 0.3653, 0.1656, 0.6706], ["C", "4e", 0.3974, 0.5524, 0.7389], ["C", "4e", 0.4325, 0.2154, 0.48], ["O", "4e", 0.2458, 0.211, 0.7103], ["O", "4e", 0.2647, 0.6081, 0.3498], ["O", "4e", 0.3665, 0.5343, 0.6466], ["O", "4e", 0.4533, 0.6182, 0.0543]], "relaxed_in": "r²SCAN+rVV10", "starting_structure": "a measured one from the Crystallography Open Database"}, "values": {"host_band_gap_eV": 2.69, "stable_charges": null, "transition_levels": [{"charges": "+1/0", "above_valence_band_eV": null, "below_conduction_band_eV": null}]}, "ground_state": {"method": "r²SCAN+rVV10", "program": "our DFT code", "energy_above_hull_meV_per_atom": 393, "magnetic_order": "none"}, "notes_on_the_results": {"notes": ["VASP then ran HSE06 on two of the defect's structures and on the perfect cell, with the atoms held. Those are the states that were stable in r²SCAN or might become so, and the hybrid hasn't tested any other charge. The valence-band top is the perfect cell's highest level, moved by r²SCAN's step from its k-point to the true top, and the gap of 2.7 eV is HSE06's by our DFT code.", "The study in r²SCAN has these doubts. At a charge of +1, but for the move of the valence-band top to HSE06's, holes are bound hardly more deeply than in the perfect crystal, if at all, and may lie on the host. So that charge isn't counted. Whether a charge more positive than 0 is stable isn't known, since that turns on an energy that this method can't give. The hybrid ran only on its structures, so a level beside a charge of +1 isn't settled here either.", "As the Fermi level rises through the gap, the defect's charge seems to go from +1 to 0. (+1/0) isn't settled, and came out 0.24 eV above the valence-band top and 2.46 eV below the conduction-band bottom. No negative state was found to be stable in the gap.", "Counting from the valence-band top, the study from r²SCAN+rVV10's energies, in the same gap, has (+1/0) at 0.21 eV. Not all of that study's levels are settled.", "At a charge of 0, it has 1 C at 1.72 Å, where O had 1 C at 1.32 Å, and lies 0.4 Å off the site. At a charge of +1, with one unpaired electron and 74% of the atoms' spin on two Cr, it has 1 C at 1.73 Å, where O had 1 C at 1.32 Å, and lies 0.4 Å off the site.", "At a charge of +1, HSE06 leaves a force of 1.2 eV/Å, net of any in the perfect cell, on an atom, so that state might gain up to some tenths of an eV by relaxing.", "The remaining notes are on the crystal's structure and ground state.", "Its volume ends 8% smaller than in the measured structure from which it began. The calculation leaves out thermal and zero-point expansion.", "In our tests on crystals of molecules, so narrow a gap in r²SCAN+rVV10 was typically 25 to 40% narrower than HSE06's."], "on_the_method": {"known_error": "This sort of defect wasn't checked systematically, but donors' levels deeper than 0.1 eV were 0.3 eV from measured ones on average, and anion vacancies' 0.5 eV."}}, "run_times": {"this_property": ["Our DFT code, r²SCAN single point, 2 runs (80 atoms): 8 s (12 k-points) and 38 s (60 k-points) on 16 vCPUs.", "Our DFT code, r²SCAN single point with band energies, 3 runs (80 atoms): from 21 s (12 k-points, bands at 29 k-points) to 40 s (12 k-points, bands at 81 k-points) on 16 vCPUs, summing to 89 s.", "Our DFT code, HSE06 single point with band energies (80 atoms, 12 k-points, bands at 1 k-point): 5.1 min on 32 vCPUs (Intel Xeon).", "Our DFT code, r²SCAN DFPT Γ-point phonons, permittivity and Born charges with their ground state (80 atoms, 24 k-points, further k-points of its own for the field's response): 14 min on 16 vCPUs (Intel Xeon).", "pydefect, finite-size charge corrections, 14 runs: 2 to 4 s each on 4 vCPUs, summing to 38 s.", "Its runs, timed or not, include those on the perfect crystal, and the semilocal search for the defect's structures."]}}